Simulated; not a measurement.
{"formula": "PbBr2", "space_group": "Pnma", "property": "relaxed structure and ground state", "method": {"name": "r²SCAN", "program": "ABINIT 10.8.3", "in_general": "The crystal is relaxed with density functional theory in ABINIT, a plane-wave PAW code, using r²SCAN, a meta-GGA functional, with spin. DFT starts from a learned potential's guess (PET-MAD or PET-OMat) where that lies near the starting structure, and from the starting structure too where the guess goes far. A few collinear magnetic orders are tried wherever a moment survives, and the relaxation keeps the starting symmetry unless such an order lowers it. All this is at 0 K, for perfectly ordered crystals, without zero-point energy, spin–orbit coupling, a Hubbard U or long-range dispersion forces. ABINIT's PAW files are the JTH set, which was made with PBE.", "caveats": ["Spin–orbit coupling, which is left out, may narrow this gap. In our tests on 186 insulators with lead, pooled over methods from PBE and r²SCAN to hybrids and G₀W₀, it took 0.3 eV off the gap in the median, and up to 1.4."]}, "structure": {"cell": {"a": 8.142, "b": 4.743, "c": 9.798}, "sites": [["Pb", "4c", 0.2328, 0.25, 0.0808], ["Br", "4c", 0.0126, 0.25, 0.8425], ["Br", "4c", 0.1415, 0.25, 0.417]], "relaxed_in": "r²SCAN", "starting_structure": "a measured one from the Crystallography Open Database", "before_relaxation": {"space_group": "Pnma", "cell": {"a": 8.068, "b": 4.767, "c": 9.466}, "sites": [["Pb", "4c", 0.235, 0.25, 0.087], ["Br", "4c", 0.02, 0.25, 0.83], ["Br", "4c", 0.14, 0.25, 0.43]]}}, "values": {"volume_Å3_per_atom": 31.53, "density_g_per_cm3": 6.44, "formation_energy_eV_per_atom": -1.066, "band_gap_eV": 3.54, "least_direct_gap_eV": 3.66, "magnetic_order": "none"}, "measured": ["Measured at an unlisted temperature: a = 8.068 Å, b = 4.767 Å and c = 9.466 Å (Wyckoff, Crystal Structures, volume 1, 1963; COD 9009196). The relaxed volume is 3.9% larger. In the measured cell, the relaxed fractional coordinates put every atom within 0.14 Å of its measured place."], "notes_on_the_results": {"notes": ["Relaxed PbBr₂: space group Pnma, 12 atoms in the primitive cell, 31.53 Å³ per atom, 6.44 g/cm³", "Neighbours: Pb has 7 Br at 2.94 to 3.38 Å. Br1 has 3 Pb (1 at 2.94 and 2 at 3.19 Å). Br2 has 4 Pb (2 at 3.04, 1 at 3.33 and 1 at 3.38 Å).", "Formation energy: −1.066 eV per atom, from fcc Pb (space group Fm-3m) and solid Br₂ (space group Cmce).", "Magnetism: no moments survive from a start with parallel spins.", "Band gap (r²SCAN): 3.54 eV, indirect, from a point near k = (0, 0.33, 0) to a point near k = (0.42, 0, 0.4). The least direct gap is 3.66 eV, at a point near k = (0.38, 0, 0.4). Spin–orbit coupling, which is left out, may narrow this gap. In our tests on 186 insulators with lead, pooled over methods from PBE and r²SCAN to hybrids and G₀W₀, it took 0.3 eV off the gap in the median, and up to 1.4. Here k is in the reciprocal axes of the conventional cell."]}, "run_times": {"this_calculation": ["ABINIT, r²SCAN single point (12 atoms, 16 k-points, spin-polarised, light settings): 3.9 min on 16 vCPUs (AMD EPYC).", "The learned potential PET-OMat, finite-difference Hessian to precondition DFT's relaxation, 2 runs (12 atoms): 8 to 11 s each on 4 vCPUs (AMD EPYC).", "ABINIT, r²SCAN relaxation, 2 runs (12 atoms): 12 min (16 k-points, 4 steps) and 13 min (60 k-points, 3 steps) on 16 vCPUs (AMD EPYC).", "ABINIT, r²SCAN single point with band energies (12 atoms, 45 k-points, bands at 163 k-points): 9.6 min on 16 vCPUs (AMD EPYC).", "Together these used 10 vCPU-hours."]}}